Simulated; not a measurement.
{"material": "amorphous Sn₅₀In₁₈Si₁₈Ga₁₄ oxide", "family": "amorphous oxide semiconductors", "design": {"base": "Sn", "second": "In", "second_percent": 18, "third": "Ga", "third_percent": 14, "fourth": "Si", "fourth_percent": 18}, "nominal_atomic_percent": {"Ga": 4.93, "In": 6.34, "O": 64.79, "Si": 6.34, "Sn": 17.61}, "method": "One cell of this glass, which learned potentials quenched from the melt and DFT then relaxed. One cell's values scatter about the glass's. Springs kept the hot anions from pairing. So fast a quench leaves more disorder than a real glass has, and the composition may really crystallise or unmix. VASP then calculated the cells in r²SCAN+rVV10 at one k-point, without spin. A cell counts as relaxed if no force is over 0.15 eV/Å. A learned potential proposes how the ions follow a strain or a field, and directions in which it slides are pinned. That can leave one cell's modulus a fifth too high. The moduli are Voigt's averages, an upper bound. Neighbours are counted within 1.32 times the cation's usual distance to its three nearest anions, and their means are over the cations. The mean bond length averages each kind of bond's median. The formation energy is from the elements' crystals and molecules, whose runs had their own cutoff and k-meshes, with no correction. The electrons' responses are plain r²SCAN's. ε∞ is from our DFT code, by perturbation theory on a 3×3×3 mesh, with the cells as VASP had relaxed them. The ions' part of κ is VASP's, with Born charges from a finite field at one k-point. The spectrum is VASP's, of independent electrons on a 3×3×3 mesh, with the empty bands raised by HSE06's shift. Tauc's line is fitted where α is 30,000 to 200,000 per cm, and no gap is given where it ends well below the cells' lowest transitions. The index is at 633 nm, from our DFT code's ε∞, with that spectrum's dispersion.", "check_against_measurements": {"summary": "Against measurements on dense films and bulk glasses of oxides and oxynitrides, this method's mean error, and its root-mean-square error in a change, were: density 1% low and 5% (45 cases); Young's modulus 18% low and 21% (29 cases); index 1% high and 3% (34 cases); dielectric constant κ 3% low and 37% (76 cases); Tauc gap 13% low and 23% (31 cases, and 1 with no value). Over amorphous materials of all sorts, they were 1% high and 2% for 50 bond lengths, and 1% high and 13% for 53 coordination numbers. No formation energy or thermal conductivity was compared. Those cases had ε∞ from VASP's finite field at one k-point, so the index and κ with our DFT code's ε∞ haven't been compared with measurements.", "properties": {"density": {"bar": "met", "least_change_taken_as_resolved": "12%"}, "Young's modulus": {"bar": "missed, with an error in a change of 21% (23% among films), against a bar of 11% and 64% for predicting no change", "least_change_taken_as_resolved": "26%"}, "refractive index": {"bar": "missed, with an error in a change of 4.1% among films, against a bar of 3.5% and 19% for predicting no change", "least_change_taken_as_resolved": "7%"}, "dielectric constant κ": {"bar": "missed, with an error in a change of 37% (45% among films), against a bar of 15% and 90% for predicting no change", "least_change_taken_as_resolved": "57%"}, "mean bond length": {"bar": "missed, with an error in a change of 2.7% among films, against a bar of 2% and 22% for predicting no change", "least_change_taken_as_resolved": "4%"}, "mean coordination number": {"bar": "missed, with an error in a change of 13% (15% among films), against a bar of 10% and 69% for predicting no change", "least_change_taken_as_resolved": "17%"}}}, "atoms_in_the_cell": {"Ga": 5, "In": 5, "O": 63, "Si": 7, "Sn": 17}, "density_g_per_cm3": 5.48, "youngs_modulus_gpa": 96.463, "mean_coordination": 5.088, "mean_bond_length_angstrom": 1.977, "formation_energy_ev_per_atom": -2.018, "static_dielectric_constant": 11.87, "refractive_index": 1.947, "tauc_gap_ev": 2.915, "bulk_modulus_gpa": 82.495, "shear_modulus_gpa": 36.956, "electronic_dielectric_constant": 3.655, "hse06_gap_between_levels_at_gamma_ev": 2.72, "failures": [], "structure_from_the_learned_potential": {"cubic_cell_side_angstrom": 10.818, "positions_angstrom": {"Ga": [[0.711, 8.388, 7.211], [6.23, 2.953, 10.317], [4.407, 10.179, 0.133], [5.765, 0.414, 8.145], [5.675, 7.679, 5.371]], "In": [[4.011, 5.349, 9.531], [3.735, 3.191, 1.325], [1.632, 0.195, 1.336], [2.593, 7.401, 0.902], [1.573, 8.441, 4.328]], "O": [[4.737, 10.668, 1.859], [8.585, 3.596, 7.952], [0.514, 6.78, 1.29], [0.348, 1.598, 2.605], [4.428, 4.86, 2.283], [9.049, 8.183, 1.035], [4.504, 6.954, 10.753], [8.465, 9.565, 3.469], [1.703, 9.571, 6.117], [1.826, 4.098, 2.262], [3.185, 2.567, 8.176], [1.811, 1.68, 5.583], [7.648, 0.831, 7.026], [9.157, 1.314, 9.385], [5.438, 3.194, 6.301], [5.81, 9.471, 7.847], [8.849, 4.995, 5.634], [8.739, 6.665, 7.872], [6.279, 6.941, 6.99], [7.262, 7.314, 4.499], [6.165, 4.824, 8.682], [10.029, 1.884, 7.075], [10.483, 9.801, 7.775], [1.733, 7.083, 7.874], [7.038, 7.002, 9.935], [2.727, 9.432, 0.435], [5.335, 1.624, 3.823], [7.375, 3.973, 3.31], [4.488, 0.54, 6.607], [3.035, 3.682, 4.726], [4.51, 3.563, 10.278], [6.116, 9.878, 5.036], [8.219, 1.268, 4.155], [0.701, 9.742, 2.84], [8.506, 1.308, 1.666], [7.918, 3.721, 10.592], [10.119, 10.742, 5.155], [3.62, 10.557, 4.291], [2.214, 6.254, 5.318], [2.965, 1.591, 2.646], [8.168, 9.587, 9.454], [6.714, 1.876, 8.874], [10.576, 0.368, 0.436], [2.797, 7.321, 3.0], [0.097, 8.415, 10.063], [6.404, 7.293, 1.755], [5.024, 5.923, 4.995], [3.584, 5.34, 7.473], [1.031, 4.635, 7.162], [10.756, 7.618, 5.684], [10.682, 3.592, 4.598], [8.272, 8.817, 6.483], [9.882, 4.001, 1.766], [0.187, 3.323, 10.272], [9.434, 6.524, 3.509], [5.814, 2.274, 1.182], [2.527, 1.671, 10.814], [5.843, 9.158, 10.69], [4.106, 8.54, 5.719], [9.733, 5.941, 10.39], [2.264, 5.573, 10.635], [1.603, 0.548, 8.525], [4.269, 0.482, 9.43]], "Si": [[4.259, 0.661, 3.12], [2.089, 5.851, 6.893], [4.571, 10.078, 5.546], [10.191, 7.383, 0.248], [8.336, 1.899, 8.086], [5.976, 7.613, 0.234], [2.823, 1.371, 9.221]], "Sn": [[8.876, 7.018, 5.751], [8.031, 10.502, 5.408], [8.113, 5.283, 9.275], [0.635, 0.417, 6.667], [3.45, 5.538, 3.809], [9.194, 4.55, 3.557], [9.554, 2.351, 0.339], [6.976, 2.131, 2.799], [7.331, 8.298, 8.266], [9.98, 10.168, 9.671], [8.057, 7.777, 2.686], [9.835, 0.192, 3.099], [5.541, 5.073, 6.767], [3.636, 2.407, 6.252], [1.505, 2.728, 3.761], [0.631, 4.789, 0.694], [10.187, 3.802, 6.599]]}}, "structure_relaxed_by_dft": {"cubic_cell_side_angstrom": 10.79, "positions_angstrom": {"Ga": [[0.723, 8.363, 7.222], [6.212, 2.946, 10.306], [4.404, 10.158, 0.13], [5.761, 0.421, 8.116], [5.674, 7.671, 5.333]], "In": [[3.993, 5.325, 9.478], [3.701, 3.185, 1.314], [1.632, 0.189, 1.339], [2.603, 7.383, 0.895], [1.591, 8.422, 4.325]], "O": [[4.715, 10.614, 1.876], [8.567, 3.597, 7.944], [0.534, 6.776, 1.289], [0.332, 1.604, 2.603], [4.414, 4.863, 2.238], [9.047, 8.189, 1.025], [4.496, 6.941, 10.697], [8.419, 9.552, 3.444], [1.71, 9.552, 6.115], [1.81, 4.101, 2.281], [3.166, 2.579, 8.149], [1.803, 1.681, 5.572], [7.605, 0.824, 7.015], [9.146, 1.317, 9.368], [5.456, 3.172, 6.289], [5.77, 9.436, 7.829], [8.787, 4.982, 5.621], [8.742, 6.649, 7.861], [6.298, 6.924, 6.948], [7.27, 7.285, 4.472], [6.149, 4.824, 8.654], [9.973, 1.879, 7.042], [10.442, 9.784, 7.752], [1.759, 7.047, 7.86], [7.036, 6.982, 9.913], [2.715, 9.412, 0.411], [5.299, 1.606, 3.848], [7.327, 3.975, 3.291], [4.466, 0.538, 6.592], [3.044, 3.673, 4.706], [4.491, 3.549, 10.245], [6.081, 9.814, 5.032], [8.182, 1.288, 4.165], [0.699, 9.712, 2.839], [8.465, 1.303, 1.671], [7.901, 3.722, 10.583], [10.089, 10.719, 5.13], [3.584, 10.504, 4.293], [2.2, 6.231, 5.279], [2.942, 1.582, 2.653], [8.139, 9.58, 9.428], [6.709, 1.876, 8.865], [10.537, 0.353, 0.461], [2.823, 7.327, 2.985], [0.115, 8.393, 10.01], [6.4, 7.254, 1.75], [5.029, 5.902, 4.957], [3.59, 5.298, 7.411], [1.029, 4.608, 7.122], [10.733, 7.594, 5.681], [10.638, 3.585, 4.591], [8.25, 8.807, 6.469], [9.853, 3.988, 1.768], [0.197, 3.305, 10.25], [9.442, 6.502, 3.465], [5.777, 2.256, 1.197], [2.514, 1.675, 0.005], [5.854, 9.143, 10.674], [4.069, 8.482, 5.717], [9.719, 5.925, 10.375], [2.268, 5.537, 10.611], [1.582, 0.558, 8.508], [4.262, 0.499, 9.405]], "Si": [[4.228, 0.644, 3.131], [2.092, 5.825, 6.856], [4.53, 10.026, 5.557], [10.186, 7.374, 0.244], [8.321, 1.896, 8.065], [5.967, 7.591, 0.232], [2.81, 1.379, 9.197]], "Sn": [[8.855, 7.006, 5.754], [8.002, 10.479, 5.39], [8.094, 5.273, 9.256], [0.625, 0.418, 6.645], [3.449, 5.527, 3.778], [9.149, 4.543, 3.548], [9.528, 2.347, 0.353], [6.935, 2.122, 2.812], [7.309, 8.282, 8.245], [9.957, 10.147, 9.648], [8.056, 7.753, 2.667], [9.805, 0.184, 3.079], [5.561, 5.059, 6.726], [3.64, 2.413, 6.231], [1.491, 2.722, 3.765], [0.627, 4.781, 0.698], [10.143, 3.801, 6.576]]}}, "run_times": ["r²SCAN response to a field in our DFT code, 4 runs (97 to 102 atoms): 28 to 36 s each on one H100."]}